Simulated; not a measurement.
{"formula": "SnO2", "space_group": "P4_2/mnm", "property": "a dopant's or impurity's charge states, levels and formation energy", "of": {"defect": "La on Sn's site"}, "series": ["Guests on Sn's site in SnO2 (P4_2/mnm)", "La on Sn's site in different crystals"], "results": {"r²SCAN": {"method": {"name": "r²SCAN supercell at one k-point, searched from several starting structures in PBEsol, corrected for its size, and set against HSE06's band edges, with the energies of the states that are stable or nearly so from a larger supercell of 144 atoms", "program": "VASP 6.6.1 for the supercells and the alignment of the band edges, and our DFT code for the host's permittivities, gap in HSE06 and competing phases, with our own scripts for the search, the relaxations and the size correction", "known_error": "As it's run here, 23 levels of single acceptors were 0.20 eV from measured ones on average, or 48% of their mean depth, and mostly too deep. It gave no value for 1 more, which may be the harder ones. The tests of the method as it's run here weren't blind: the calculation, and our rules for which values count, were refined after results on those cases had been seen, though nothing was fitted to them. With earlier builds and no larger supercell, a blind test missed our pass mark on 15 acceptors, whose depths were 0.20 eV from measured ones on average (75% of the mean depth), and mostly too large. Localised holes have come out as much as 0.8 eV too deep, which for Zn in Ga₂O₃ was 108% of the measured depth. Formation energies were checked only for 8 interstitial 3d metals in Si, and were 0.43 eV (16%) from measured ones on average, and mostly too low.", "formation_energies": "They are VASP's, all raised by 0.06 eV, which is our DFT code's difference from it on single points at a charge of −1, each with its own elements. That is because VASP's PAW files here are lighter."}, "values": {"host_band_gap_in_HSE06_eV": 2.85, "stable_charges": [0, -1], "further_charges_may_be_stable": true, "transition_levels": [{"charges": "0/-1", "rests_on": "the carrier's orbital in the distorted cell without it, which avoids self-interaction", "above_valence_band_eV": 0.95, "below_conduction_band_eV": 1.9, "kind": "hole localised at the defect"}], "formation_energy_with_fermi_level_at_valence_band_top_eV": {"+1": 4.26, "0": 4.22, "-1": 5.17}, "formation_energy_with_fermi_level_in_mid_gap_eV": 3.74, "growth_for_these_energies": {"favours_the_defect": "most", "chemical_potentials_from_elements_at_0_K_eV": {"La": -8.19, "Sn": -3.41}, "in_equilibrium_with": ["O₂ gas at 1000 K and 1 bar", "solid La₂Sn₂O₇ from the Materials Project"]}, "unpaired_electrons": {"0": 1, "-1": 0}, "capture_of_a_carrier": {"charge_before": 0, "captures": "electron", "zero_phonon_line_eV": 1.9, "relaxation_energy_eV": 1.09, "mean_phonon_energy_meV": 57, "huang_rhys_factor": 19.2, "classical_barrier_to_nonradiative_capture_eV": 0.15, "emission_peak_if_radiative_eV": 0.82, "emission_width_at_300_K_eV": 0.65}}, "bader_charges": {"method": "Bader's partition of r²SCAN's density in our DFT code, on VASP's structures and spins, in units of e. They are usually much smaller than formal charges.", "by_the_cell's_charge": {"−1": {"guest": 2.17, "atom_that_it_replaces": 2.63, "nearest_neighbours": [{"element": "O", "count": 6, "mean_charge": -1.33, "in_the_perfect_crystal": -1.31}]}}}, "second_code": {"method": "Our DFT code repeated the stable states in r²SCAN as single points on VASP's structures and spins, with its own PAW files and its own energies of the elements. It then searched each for a lower electronic state, with the spin free and the atoms held. The structures, the band edges, any change in a larger supercell and any hydrogen-like estimate are taken from the first calculation, so those aren't checked. For a localised carrier only the closed shell at its structure was repeated, since its energy is taken from that.", "levels_above_valence_band": {"(0/−1)": {"VASP_eV": 0.95, "dft_eV": 0.91, "difference_as_percent_of_the_gap": -1.2}}, "formation_energy_from_the_elements_in_mid_gap": {"VASP_eV": -1.1, "dft_eV": -1.04, "difference_as_percent": 5.6}, "search_by_charge": {"−1": "It found no state more than 0.05 eV lower."}}}, "HSE06": {"method": {"name": "HSE06 supercell at one k-point, with the atoms relaxed from where r²SCAN left them after a search in PBEsol, and also from where the other hybrid did, and corrected for its size, with r²SCAN's changes of energy in a larger supercell of 144 atoms", "program": "Our DFT code, after the semilocal runs in VASP 6.6.1, with our own scripts for the search, the relaxations and the size correction", "known_error": "As it's run here, 22 levels of single acceptors were 0.12 eV from measured ones on average, or 29% of their mean depth. It gave no value for 2 more, which may be the harder ones. The tests of the method as it's run here weren't blind: the calculation, and our rules for which values count, were refined after results on those cases had been seen, though nothing was fitted to them. It usually binds a localised hole less deeply than the study in r²SCAN does."}, "values": {"host_band_gap_eV": 2.86, "stable_charges": [1, 0, -1], "further_charges_may_be_stable": true, "transition_levels": [{"charges": "+1/0", "above_valence_band_eV": 0.35, "below_conduction_band_eV": 2.51}, {"charges": "0/-1", "above_valence_band_eV": 0.61, "below_conduction_band_eV": 2.26}], "capture_of_a_carrier": {"charge_before": 0, "captures": "electron", "zero_phonon_line_eV": 2.26, "relaxation_energy_eV": 1.3, "mean_phonon_energy_meV": 56, "huang_rhys_factor": 23.0, "classical_barrier_to_nonradiative_capture_eV": 0.18, "emission_peak_if_radiative_eV": 0.96, "emission_width_at_300_K_eV": 0.71}}}, "DD-RSH-CAM": {"method": {"name": "DD-RSH-CAM supercell at one k-point, with the atoms relaxed from where r²SCAN left them after a search in PBEsol, and also from where the other hybrid did, and from its own state with a further hole, and corrected for its size, with r²SCAN's changes of energy in a larger supercell of 144 atoms", "program": "Our DFT code, after the semilocal runs in VASP 6.6.1, with our own scripts for the search, the relaxations and the size correction", "known_error": "As it's run here, 20 levels of single acceptors were 0.53 eV from measured ones on average, or 122% of their mean depth, and mostly too deep. We count that as a miss. It gave no value for 4 more, which may be the harder ones. The tests of the method as it's run here weren't blind: the calculation, and our rules for which values count, were refined after results on those cases had been seen, though nothing was fitted to them. Localised holes have come out over 1 eV too deep, which for Li in MgO is over 150% of the measured depth."}, "values": {"host_band_gap_eV": 4.14, "stable_charges": [1, 0, -1], "further_charges_may_be_stable": true, "transition_levels": [{"charges": "+1/0", "above_valence_band_eV": 1.53, "below_conduction_band_eV": 2.61}, {"charges": "0/-1", "above_valence_band_eV": 1.81, "below_conduction_band_eV": 2.34}], "capture_of_a_carrier": {"charge_before": 0, "captures": "electron", "zero_phonon_line_eV": 2.34, "relaxation_energy_eV": 1.43, "mean_phonon_energy_meV": 47, "huang_rhys_factor": 30.3, "classical_barrier_to_nonradiative_capture_eV": 0.14, "emission_peak_if_radiative_eV": 0.9, "emission_width_at_300_K_eV": 0.72}}}}, "agreement": "The functionals r²SCAN, HSE06 and DD-RSH-CAM agree that this defect can turn negative (an acceptor level), but not on whether it can also turn positive (a donor level): in r²SCAN it is stable at a charge of 0 and −1; in HSE06 and DD-RSH-CAM at +1, 0 and −1. A level counts here however deep it is, and needn't dope the crystal. Further charges may be stable in each. Of the levels that can be compared, (+1/0) differs most: HSE06 and DD-RSH-CAM put it 12% and 37% of the way up their gaps, and differ by 25% of the gap. These results aren't independent: the hybrids start from r²SCAN's structures and spins, from each other's, or from their own with a further hole, and try no other charge, and r²SCAN takes HSE06's band edges. At a charge of +1 their spins differ, with a net moment of 0 μB in r²SCAN, 0 μB in HSE06 and 2 μB in DD-RSH-CAM.", "formation_energy_from_the_elements_in_mid_gap": {"about": "The guest comes from its element at 0 K, and any atom that it replaces returns to its own, so no compound limits their chemical potentials. The Fermi level is in the middle of HSE06's gap, and each method has its own lowest charge there. The elements have r²SCAN's structures and magnetic orders in each method, but for weak moments and moves worth under 0.05 eV, and any change that r²SCAN found in a larger supercell is added in each, unless the notes on HSE06 say otherwise. Unless it's noted otherwise, the r²SCAN and rev-vdW-DF2 values are VASP's, shifted by our DFT code's difference from it on single points in r²SCAN. The HSE06 value comes from the same code and supercells as its levels, with no dispersion forces. The rev-vdW-DF2 value comes from single points in VASP on r²SCAN's structures and spins, at each charge within 0.5 eV of the lowest in r²SCAN. HSE06's and rev-vdW-DF2's formation energies haven't been checked against measurements. HSE06's value rests on elemental La, and a hybrid is poorly suited to a metal with partly filled d bands.", "r²SCAN": {"program": "VASP, shifted towards our DFT code", "charge": -1, "energy_eV": -1.04}, "HSE06": {"program": "our DFT code", "charge": -1, "energy_eV": -1.36, "by_charge_with_fermi_level_at_valence_band_top_eV": {"+1": -0.88, "0": -0.53, "−1": 0.07}}, "rev-vdW-DF2": {"program": "VASP, shifted towards our DFT code", "charge": -1, "energy_eV": -0.87}, "agreement": {"on_the_sign": "they agree", "spread_eV": 0.49, "spread_as_percent_of_the_mean_size": 45}}, "explaining_quantities": {"about": "These are for the first supercell, and the charges that came out stable, except those whose energy is only an estimate. Each functional relaxes from the last one's structure, and stops once it's predicted to gain under 8 meV more (16 in r²SCAN, after its first step), so distances may be a few hundredths of an Å off its own minimum, or still the last one's. One k-point can split bonds that should be equal, by as much as 6% for a soft centre in a narrow gap, and so a splitting of that size doesn't show a real distortion. A guest's move off its site may be false too. Orbitals are Kohn–Sham ones at the supercell's one k-point, which misses the band edges, and count from that functional's own valence-band top with no correction for the cell's charge, so they aren't transition levels. The nearest atoms needn't all be bonded.", "host_band_edges_on_r²SCAN's_structure_with_the_mean_potentials_aligned": {"r²SCAN": {"valence_band_top_eV": 0.0, "conduction_band_bottom_eV": 1.8}, "HSE06": {"valence_band_top_eV": -0.92, "conduction_band_bottom_eV": 1.93}}, "host_static_permittivity_in_r²SCAN_principal_values": [9.6, 12.0, 12.0], "r²SCAN": {"moments_and_shares": "within VASP's atomic spheres", "nearest_atoms_of_the_replaced_atom_Å": {"O": [2.06, 2.06, 2.07, 2.07, 2.07, 2.07]}, "by_charge": {"0": {"nearest_atoms_Å": {"O": [2.25, 2.26, 2.27, 2.35, 2.36, 2.38]}, "guest_off_its_site_Å": 0.36, "largest_move_of_a_host_atom_Å": 0.59, "percent_of_the_trapped_carrier_on_the_guest": 6}, "-1": {"nearest_atoms_Å": {"O": [2.27, 2.27, 2.28, 2.28, 2.39, 2.39]}, "guest_off_its_site_Å": 0.29, "largest_move_of_a_host_atom_Å": 0.38, "the_cell's_moment_μB": 0, "highest_filled_orbital": {"eV": -0.06, "percent_on_the_guest": 2}, "lowest_empty_orbital": {"eV": 2.99, "percent_on_the_guest": 0}}}}, "HSE06": {"moments_and_shares": "Hirshfeld's and Voronoi's, in our DFT code", "nearest_atoms_of_the_replaced_atom_Å": {"O": [2.06, 2.06, 2.06, 2.06, 2.06, 2.06]}, "by_charge": {"+1": {"nearest_atoms_Å": {"O": [2.19, 2.2, 2.24, 2.34, 2.43, 2.51]}, "guest_off_its_site_Å": 0.57, "largest_move_of_a_host_atom_Å": 1.16, "the_cell's_moment_μB": 0, "highest_filled_orbital": {"eV": -0.06, "percent_on_the_guest": 5}, "lowest_empty_orbital": {"eV": 3.82, "percent_on_the_guest": 0}}, "0": {"nearest_atoms_Å": {"O": [2.25, 2.27, 2.29, 2.37, 2.37, 2.38]}, "guest_off_its_site_Å": 0.34, "largest_move_of_a_host_atom_Å": 0.59, "the_cell's_moment_μB": 1, "moment_on_the_guest_μB": 0.04, "highest_filled_orbital": {"eV": -0.06, "percent_on_the_guest": 0}, "lowest_empty_orbital": {"eV": 1.69, "percent_on_the_guest": 4}}, "-1": {"nearest_atoms_Å": {"O": [2.27, 2.27, 2.27, 2.28, 2.38, 2.38]}, "guest_off_its_site_Å": 0.25, "largest_move_of_a_host_atom_Å": 0.36, "the_cell's_moment_μB": 0, "highest_filled_orbital": {"eV": -0.04, "percent_on_the_guest": 7}, "lowest_empty_orbital": {"eV": 4.09, "percent_on_the_guest": 0}}}}, "DD-RSH-CAM": {"moments_and_shares": "Hirshfeld's and Voronoi's, in our DFT code", "nearest_atoms_of_the_replaced_atom_Å": {"O": [2.06, 2.06, 2.06, 2.06, 2.07, 2.07]}, "by_charge": {"+1": {"nearest_atoms_Å": {"O": [2.2, 2.2, 2.29, 2.29, 2.57, 2.57]}, "guest_off_its_site_Å": 0.48, "largest_move_of_a_host_atom_Å": 0.4, "the_cell's_moment_μB": 2, "moment_on_the_guest_μB": 0.01, "highest_filled_orbital": {"eV": -0.15, "percent_on_the_guest": 1}, "lowest_empty_orbital": {"eV": 3.77, "percent_on_the_guest": 1}}, "0": {"nearest_atoms_Å": {"O": [2.22, 2.27, 2.29, 2.29, 2.38, 2.55]}, "guest_off_its_site_Å": 0.3, "largest_move_of_a_host_atom_Å": 0.37, "the_cell's_moment_μB": 1, "moment_on_the_guest_μB": 0.01, "highest_filled_orbital": {"eV": -0.1, "percent_on_the_guest": 0}, "lowest_empty_orbital": {"eV": 3.85, "percent_on_the_guest": 1}}, "-1": {"nearest_atoms_Å": {"O": [2.28, 2.29, 2.29, 2.3, 2.35, 2.35]}, "guest_off_its_site_Å": 0.11, "largest_move_of_a_host_atom_Å": 0.3, "the_cell's_moment_μB": 0, "highest_filled_orbital": {"eV": 0.02, "percent_on_the_guest": 7}, "lowest_empty_orbital": {"eV": 5.44, "percent_on_the_guest": 0}}}}}, "structure": {"host": {"relaxed_in": "r²SCAN", "relaxed_by": "our DFT code", "cell": {"a": 4.759, "c": 3.201}, "sites": [["Sn", "2a", 0, 0, 0], ["O", "4f", 0.3059, 0.3059, 0]], "starting_structure": "a measured one from the Crystallography Open Database"}, "defect_in_r²SCAN": {"supercell_vectors_Å": [[9.519, 0.0, 0.0], [0.0, 9.519, 0.0], [0.0, 0.0, 9.603]], "the_16_nearest_atoms_from_the_guest_by_charge_Å": {"0": [["O", -0.76, 0.81, -1.95], ["O", -1.26, -1.88, -0.05], ["O", 1.87, 1.29, -0.05], ["O", -0.65, 1.07, 1.99], ["O", 1.19, -1.16, 1.68], ["O", 1.19, -1.16, -1.71], ["O", -2.91, 1.11, -0.05], ["O", -1.16, 2.98, -0.05], ["Sn", 0.33, -0.27, 3.24], ["Sn", 0.29, -0.25, -3.26], ["Sn", -2.17, 2.21, -1.71], ["Sn", -2.27, 2.23, 1.54], ["O", -1.2, -1.68, 3.11], ["Sn", -2.15, -2.69, 1.55], ["Sn", 2.7, 2.16, 1.56], ["Sn", -2.14, -2.68, -1.67]], "-1": [["O", -1.34, -1.83, 0.0], ["O", -0.82, 0.87, -1.93], ["O", -0.82, 0.88, 1.94], ["O", 1.85, 1.33, 0.0], ["O", 1.15, -1.16, -1.74], ["O", 1.15, -1.16, 1.75], ["O", -3.0, 1.2, 0.0], ["Sn", 0.22, -0.21, -3.24], ["Sn", 0.22, -0.21, 3.25], ["O", -1.21, 3.04, 0.0], ["Sn", -2.23, 2.24, -1.64], ["Sn", -2.23, 2.25, 1.65], ["Sn", -2.21, -2.63, -1.61], ["Sn", -2.21, -2.63, 1.61], ["Sn", 2.64, 2.21, 1.61], ["Sn", 2.64, 2.22, -1.61]]}}}, "notes": {"on all the methods": ["Charges from +1 to −1 were calculated, in a supercell of 72 atoms whose images lie 9.5 Å apart. There, at one mean-value k-point, away from Γ, VASP relaxed 30 defect structures with PBEsol, and then, with r²SCAN, the best at each charge that the defect held. A relaxation stops, often at its first step in the second functional, once it is predicted to gain under 4 meV more in the first or 8 meV in the second (16 after its first step), and that gain is counted. One that runs out of steps may have up to 50 meV left. The size correction (after Kumagai and Oba) uses a static permittivity of 9.6 to 12.0 by axis. Of the structures in PBEsol, 16 began from random distortions, at charges of +1 and −1, and twelve of these came to no usable end. Where PBEsol left other forms near the best there, the lowest few were relaxed in r²SCAN too. Last, one in PBEsol began from the best structure of a nearby charge. That stage found no clearly lower state that is counted.", "Only the nearest neighbours are listed, so longer bonds may be left out.", "Every value leaves out spin–orbit coupling, which in r²SCAN hardly changes the host's gap.", "The host was relaxed with its symmetry kept. On a coarser k-mesh that both codes took, VASP's gap with the supercell's PAW files differs from our DFT code's in HSE06 by −0.016 eV (−0.5%), and in DD-RSH-CAM by −0.038 eV (−0.9%).", "DD-RSH-CAM's share of exact exchange comes from the electronic permittivity in r²SCAN, and wasn't made self-consistent. Fitted to the screening in the random-phase approximation on r²SCAN's bands, its inverse range is 1.46 Å⁻¹.", "The search can still miss a lower structure. In 91 settled defects of a random sample, twelve further random starting structures at each charge that they held lowered the least energy at some Fermi level by over 0.1 eV in 11, in r²SCAN's first supercell. The median of those falls was 0.4 eV (17% of the gap), and the largest 1.9 eV. Counting unstable charges too, 27 of 424 states fell by over 0.1 eV. This record's values include no such further random structures.", "To scale any error here, 0.1 eV is 3.5% of this crystal's gap in HSE06. The tests and other runs of ours that the methods' notes cite mostly used earlier builds of the programs."], "on r²SCAN": ["Aligned by the mean electrostatic potential, HSE06's valence-band top lies 0.92 eV below r²SCAN's, and its conduction-band bottom 0.13 eV above r²SCAN's, whose gap is 1.80 eV with the supercell's settings. Unless it is said below, a deep level stays put while those edges move, so its depth changes by that edge's shift.", "With r²SCAN, VASP also relaxed the states that are stable or nearly so in a larger supercell, of 144 atoms whose images lie 13.5 Å apart, and corrected them likewise. That changed their energies by −0.18 eV at +1, −0.08 eV at 0 with the hole trapped and −0.05 eV at −1. The results include those changes, while the structures and the relaxation that follows a capture are the first cell's. Any other charge takes the change of the nearest one that was repeated without a trapped carrier. Counting from the valence-band top, the first cell alone gave (0/−1) at 0.92 eV.", "At the level (0/−1) the hole is localised on a pair of O that were 2.74 Å apart. Its energy is taken from the orbital that it empties, in the distorted cell with that orbital filled, since r²SCAN would spread it out, and moves with the valence-band top from r²SCAN to HSE06. It isn't known whether the defect can turn positive, since no starting structure put a second hole into the first one's distortion.", "At a charge of −1, it has 6 O at 2.27 to 2.39 Å, where Sn had 6 O at 2.06 Å, and lies 0.3 Å off the site. At a charge of 0 the defect has the localised hole. It is shared by two O, which close from 2.74 to 2.36 Å and hold 47% and 34% of its orbital.", "At a charge of +1 it or the atoms near it can rearrange, but the best such structure that was found misses being stable by 0.04 eV where it comes nearest: it has 6 O at 2.20 to 2.54 Å, where Sn had 6 O at 2.06 Å, and lies 0.6 Å off the site, and one O atom has moved 1.1 Å off its site, and two O have formed a bond of 1.50 Å.", "At a charge of 0 the defect can capture an electron from the conduction-band bottom, which frees 1.90 eV. The atoms then move, by 2.8 amu^½ Å in mass-weighted distance, and give 1.09 eV to phonons, so the emission peaks at 0.82 eV. Of that relaxation, 0.30 eV is the correction for the cell's size, mostly for the ions' polarisation beyond it. The motion and its forces are only those within the cell. By the forces that set off that motion, the phonons' mean energy is 57 meV, and so the Huang–Rhys factor is 19. That makes the band 0.58 eV wide at half its height in the cold, and 0.65 eV at 300 K. The two states' parabolas cross 0.15 eV up, which is the classical barrier to capture without light. Any error in HSE06's gap passes into these energies. Stiff modes rule the phonons' mean energy, so the Huang–Rhys factor is a lower bound. In our tests of an earlier version of this method in GaN, emission peaks were 0.15 to 0.9 eV too low, or 4 to 26% of its gap.", "Where La has a partly filled d or f shell, its levels are less sure, since r²SCAN misplaces such a shell.", "By this method a hole also traps itself in the perfect crystal, by 0.19 eV, so no more than the rest of its depth binds it to the defect.", "O₂ is taken as no richer than at 1000 K and 1 bar, and all else is at 0 K.", "HSE06 often makes so wide a gap too narrow, by a few tenths of an eV or, in the widest, by over 2 eV, so levels may lie further from one edge or both than is given, and one just inside the true gap may be missed. The edges' error also passes into the formation energies of charged states, and of those with a shallow or localised carrier.", "The chemical potentials rest on energies at 0 K in r²SCAN, by our DFT code, of the elements, the host and any competing phases, each relaxed within its symmetry and searched for lower magnetic states in small cells. Those phases were picked from lists of known and predicted crystals by earlier calculations and learned potentials' estimates, so one may have been missed. Unmeasured cells that seem to be only the host with a little of the guest weren't counted."], "on HSE06": ["Our DFT code then relaxed the perfect cell and four of the defect's structures in HSE06, on the same lattice. The perfect cell's atoms hardly moved. The valence-band top and the gap of 2.86 eV are HSE06's by our DFT code for the crystal's own cell, whose atoms were relaxed likewise, but on a k-mesh and with its symmetry kept. That widened the gap by 0.01 eV.", "At each structure's end our DFT code searched for a lower electronic state, with the net spin free. The atoms were held in that search, so it can miss a state that is lower only once they have moved. For the states that count it found none more than 0.03 eV lower.", "At a charge of 0 the defect was also relaxed from the structure and spin that it first had in DD-RSH-CAM, which gave no clearly lower state that it holds tightly.", "With r²SCAN, VASP also relaxed the states that are stable or nearly so in a larger supercell, of 144 atoms whose images lie 13.5 Å apart, and corrected them likewise. That changed their energies by −0.18 eV at +1, −0.08 eV at 0 and −0.05 eV at −1. HSE06 wasn't run in that cell, and its energies at those charges are given the same changes. Any other charge takes the change of the nearest one that was repeated without a trapped carrier. Where its own hole is spread and not trapped, that state takes the change of the one without it.", "As the Fermi level rises through the gap, the defect's charge goes from +1 to 0, then −1. (+1/0) lies 0.35 eV above the valence-band top and 2.51 eV below the conduction-band bottom. (0/−1) lies 0.61 eV above the valence-band top and 2.26 eV below the conduction-band bottom.", "Counting from the valence-band top, the study from r²SCAN's energies, in HSE06's gap of 2.85 eV on r²SCAN's structure, has (0/−1) at 0.95 eV. That study's energy at a charge of 0 isn't plain r²SCAN's, whose self-interaction tends to spread a carrier. The trapped hole's energy is taken from its orbital, as calculated in the same structure without that carrier.", "At a charge of −1, it has 6 O at 2.27 to 2.38 Å, where Sn had 6 O at 2.06 Å, and lies 0.3 Å off the site. At a charge of 0, with one unpaired electron and 86% of the atoms' spin on two O, it has 6 O at 2.25 to 2.38 Å, where Sn had 6 O at 2.06 Å, and lies 0.3 Å off the site. At a charge of +1, it has 6 O at 2.19 to 2.51 Å, where Sn had 6 O at 2.06 Å, and lies 0.6 Å off the site, and one O atom has moved 1.2 Å off its site, and two O have formed a bond of 1.47 Å.", "The defect's own relaxation in HSE06 gained 0.06 eV at +1, 0.03 eV at 0 and 0.02 eV at −1. With self-interaction taken out, the study in r²SCAN traps a hole 0.95 eV from the valence-band top, at a charge of 0. Methods can differ by half an eV or more on such a carrier, even on one structure.", "At a charge of 0 the defect can capture an electron from the conduction-band bottom, which frees 2.26 eV. The atoms then move, by 3.1 amu^½ Å in mass-weighted distance, and give 1.30 eV to phonons, so the emission peaks at 0.96 eV. Of that relaxation, 0.25 eV is the correction for the cell's size, mostly for the ions' polarisation beyond it. The motion and its forces are only those within the cell. By the forces that set off that motion, the phonons' mean energy is 56 meV, and so the Huang–Rhys factor is 23. That makes the band 0.64 eV wide at half its height in the cold, and 0.71 eV at 300 K. The two states' parabolas cross 0.18 eV up, which is the classical barrier to capture without light. Any error in HSE06's gap passes into these energies. Stiff modes rule the phonons' mean energy, so the Huang–Rhys factor is a lower bound. This hybrid's light, as it's calculated here, wasn't checked against measurement.", "Where La has a partly filled d or f shell, its levels are less sure, since its starting structures and spins come from semilocal functionals, and a hybrid too can misplace such a shell.", "No starting structure put a second hole into the first one's distortion, so a state with two may lie lower than any here, which would deepen its level or add one.", "In the study in r²SCAN, the last hole at a charge of +1 is bound hardly more deeply, if at all, than one that traps itself in the perfect crystal, which gains 0.19 eV with its self-interaction avoided. So it may belong or pass to the host, and that charge may not be stable. HSE06 often makes so wide a gap too narrow, by a few tenths of an eV or, in the widest, by over 2 eV, so levels may lie further from one edge or both than is given, and one just inside the true gap may be missed.", "The search can miss holes that are trapped on separate anions, and the hybrid was given a further start for them only where its notes say so, on one choice of atoms. So a state with several holes may lie lower than any here, by some tenths of an eV or more, which would move or add levels on the valence band's side.", "This La has no valence electron left to give once the defect's charge is −1, so at +1 the further holes are on the host's atoms."], "on DD-RSH-CAM": ["Our DFT code then relaxed the perfect cell and five of the defect's structures in DD-RSH-CAM, on the same lattice. The perfect cell's atoms moved by up to 0.01 Å, which gained 0.02 eV, and the defect's structures were given the same moves beforehand. The valence-band top and the gap of 4.14 eV are DD-RSH-CAM's by our DFT code for the crystal's own cell, whose atoms were relaxed likewise, but on a k-mesh and with its symmetry kept. That widened the gap by 0.02 eV. DD-RSH-CAM's share of exact exchange falls from 100% at short range to 24% at long range, which is the inverse of the crystal's electronic permittivity, and is half way between at 0.3 Å.", "At each structure's end our DFT code searched for a lower electronic state, with the net spin free. The atoms were held in that search, so it can miss a state that is lower only once they have moved. For the states that count it found none more than 0.03 eV lower.", "At a charge of 0 the defect was also relaxed from the structure and spin that it first had in HSE06, which gave no clearly lower state that it holds tightly. At a charge of +1 the defect was also relaxed from this hybrid's state at a charge of 0, with a further hole put on another O nearby, which gave the state that counts, whose gain on relaxing is from there. It takes the larger supercell's change at 0, whatever is said of its own charge.", "With r²SCAN, VASP also relaxed the states that are stable or nearly so in a larger supercell, of 144 atoms whose images lie 13.5 Å apart, and corrected them likewise. That changed their energies by −0.18 eV at +1, −0.08 eV at 0 and −0.05 eV at −1. DD-RSH-CAM wasn't run in that cell, and its energies at those charges are given the same changes. Any other charge takes the change of the nearest one that was repeated without a trapped carrier. Where its own hole is spread and not trapped, that state takes the change of the one without it.", "As the Fermi level rises through the gap, the defect's charge goes from +1 to 0, then −1. (+1/0) lies 1.53 eV above the valence-band top and 2.61 eV below the conduction-band bottom. (0/−1) lies 1.81 eV above the valence-band top and 2.34 eV below the conduction-band bottom.", "Counting from the valence-band top, the study from r²SCAN's energies, in HSE06's gap of 2.9 eV, has (0/−1) at 0.95 eV. That puts (0/−1) 1.90 eV below HSE06's conduction-band bottom. That study's energy at a charge of 0 isn't plain r²SCAN's, whose self-interaction tends to spread a carrier. The trapped hole's energy is taken from its orbital, as calculated in the same structure without that carrier.", "At a charge of −1, it has 6 O at 2.28 to 2.35 Å, where Sn had 6 O at 2.06 Å. At a charge of 0, with one unpaired electron and 88% of the atoms' spin on one O, it has 6 O at 2.22 to 2.55 Å, where Sn had 6 O at 2.06 Å, and lies 0.3 Å off the site. At a charge of +1, with two unpaired electrons and 89% of the atoms' spin on two O, it has 6 O at 2.20 to 2.57 Å, where Sn had 6 O at 2.06 Å, and lies 0.5 Å off the site.", "The defect's own relaxation in DD-RSH-CAM gained 0.95 eV at +1, 0.36 eV at 0 and 0.08 eV at −1. With self-interaction taken out, the study in r²SCAN traps a hole 0.95 eV from the valence-band top, at a charge of 0. Methods can differ by half an eV or more on such a carrier, even on one structure.", "At a charge of 0 the defect can capture an electron from the conduction-band bottom, which frees 2.34 eV. The atoms then move, by 3.7 amu^½ Å in mass-weighted distance, and give 1.43 eV to phonons, so the emission peaks at 0.90 eV. Of that relaxation, 0.31 eV is the correction for the cell's size, mostly for the ions' polarisation beyond it. The motion and its forces are only those within the cell. By the forces that set off that motion, the phonons' mean energy is 47 meV, and so the Huang–Rhys factor is 30. That makes the band 0.61 eV wide at half its height in the cold, and 0.72 eV at 300 K. The two states' parabolas cross 0.14 eV up, which is the classical barrier to capture without light. Any error in DD-RSH-CAM's gap passes into these energies. Stiff modes rule the phonons' mean energy, so the Huang–Rhys factor is a lower bound. This hybrid's light, as it's calculated here, wasn't checked against measurement.", "Where La has a partly filled d or f shell, its levels are less sure, since its starting structures and spins come from semilocal functionals, and a hybrid too can misplace such a shell.", "In the study in r²SCAN, the last hole at a charge of +1 is bound hardly more deeply, if at all, than one that traps itself in the perfect crystal, which gains 0.19 eV with its self-interaction avoided. So it may belong or pass to the host, and that charge may not be stable. In our tests on oxides of Zn, Cd or main-group metals, DD-RSH-CAM's gap was usually wider than the measured one, in nine of them by 0.7 eV on average. So this gap may be too wide, and levels may lie nearer one edge or both than is given.", "The search can miss holes that are trapped on separate anions, and the hybrid was given a further start for them only where its notes say so, on one choice of atoms. So a state with several holes may lie lower than any here, by some tenths of an eV or more, which would move or add levels on the valence band's side.", "A further hole began with its spin parallel to the others. "]}, "run_times": ["HSE06 single point, with a search for lower states, in our DFT code (72 atoms): 282 s on 8 vCPUs (AMD EPYC).", "HSE06 relaxation, with a search for lower states, in our DFT code (72 atoms): 135 s on 8 vCPUs (AMD EPYC).", "HSE06 band edges of the host in our DFT code (6 atoms): 7 s on 16 vCPUs (AMD EPYC).", "HSE06 relaxation of the host's own cell in our DFT code (6 atoms): 16 s on 8 vCPUs (AMD EPYC).", "HSE06 band edges of the host in our DFT code (6 atoms): 15 s on 8 vCPUs (AMD EPYC).", "HSE06 relaxation, with a search for lower states, in our DFT code, 4 runs (72 atoms): 18 to 33 s each on one H200.", "DD-RSH-CAM single point, with a search for lower states, in our DFT code (72 atoms): 334 s on 8 vCPUs (AMD EPYC).", "DD-RSH-CAM relaxation, with a search for lower states, in our DFT code, 3 runs (72 atoms): 217 to 6,927 s each on 8 vCPUs (AMD EPYC, Intel Xeon).", "DD-RSH-CAM band edges of the host in our DFT code (6 atoms): 11 s on 16 vCPUs (AMD EPYC).", "DD-RSH-CAM relaxation of the host's own cell in our DFT code (6 atoms): 16 s on 8 vCPUs (AMD EPYC).", "DD-RSH-CAM band edges of the host in our DFT code (6 atoms): 15 s on 8 vCPUs (AMD EPYC).", "DD-RSH-CAM relaxation, with a search for lower states, in our DFT code, 5 runs (72 atoms): 16 to 74 s each on one H200.", "HSE06 single point, with a search for lower states, in our DFT code (72 atoms): 9 s on one H200.", "DD-RSH-CAM single point, with a search for lower states, in our DFT code (72 atoms): 11 s on one H200.", "HSE06 single point of a reference in our DFT code, 2 runs (2 to 4 atoms): 22 to 67 s each on 8 vCPUs (AMD EPYC).", "r²SCAN single point, with a search for lower states, in our DFT code, 3 runs (72 atoms): 32 to 80 s each on 8 vCPUs (AMD EPYC, Intel Xeon).", "r²SCAN single point of a reference in our DFT code, 2 runs (2 to 4 atoms): 3 to 5 s each on 8 vCPUs (AMD EPYC)."]}